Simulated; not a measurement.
{"series": "Core levels after adsorption of iPrOH on hydroxylated crystalline oxides", "what_changes": "the oxide", "about": "These values are gathered from the members' own records, and the series may have further members that aren't given here. A pair of members is compared in the methods that have both. The methods disagree on it if two put it in opposite orders, each by more than any stated margin, and it's otherwise too close to tell if one is within that margin. Signs are counted likewise. A percentage is null where the mean size is within the margin. Agreement between methods doesn't show that they're right.", "quantities": [{"quantity": "O 1s binding energy from the clean face's vacuum level, in eV", "methods_and_checks": ["Plane-wave PAW DFT in VASP 6.6.1, as the difference of total energies with and without a core hole, corrected on a surface for the hole's periodic images. Each functional takes the same structure, which r²SCAN+rVV10 in our DFT code relaxed, mostly from a learned potential's proposal. Each element's binding energies are tied to one measured line, so the functionals' agreement on their size shows little, and it's their changes between members that test them. The runs have a frozen core, and on our test molecules r²SCAN's 2p shifts of Al, Si, P and S were on average 6 to 7% larger than all-electron PySCF's, by up to 0.6 eV, and some metals' were off by as large a share or more. A small shift whose initial- and final-state parts nearly cancel can be off by a larger one. A member with unlike atoms of an element gives the sort that its note names. Unless the quantity names an element, that atom can be of another element from one member to the next, as the one that binds comes first. Outside metals each face has its own zero, its vacuum level, so a change of binding energy between faces includes that of their potentials, and spectra wouldn't show it as it stands. Members can differ in their site and coverage, and their own records have the known errors."], "members": [{"member": "hydroxylated α-Al₂O₃(0001), with 15.3 bridging OH per nm²", "note": "1s of O in iPrOH (which has no bond to the surface), bonded to H and C", "r²SCAN": 536.54, "HSE06": 536.52, "PBEsol": 536.59}, {"member": "α-cristobalite SiO₂(101) with 4.9 single silanols per nm²", "note": "1s of O in iPrOH (which has no bond to the surface), bonded to H and C; its sort is unchecked against measurements", "r²SCAN": 538.63, "HSE06": 538.62, "PBEsol": 538.68}, {"member": "hydroxylated anatase TiO₂(001), with 4.7 terminal OH per nm²", "note": "1s of O in iPrOH, bonded to H and C, and to Ti of the surface", "r²SCAN": 538.81, "HSE06": 538.88, "PBEsol": 538.79}, {"member": "hydroxylated wurtzite ZnO(0001), with 5.6 bridging OH per nm²", "note": "1s of O in iPrOH, bonded to H and C, and to Zn of the surface; its own record has a doubt", "r²SCAN": 535.31, "HSE06": 535.28, "PBEsol": 535.35}, {"member": "hydroxylated monoclinic ZrO₂(-111), with 4.5 bridging OH per nm²", "note": "1s of O in iPrOH, bonded to H and C, and to Zr of the surface; its sort is unchecked against measurements", "r²SCAN": 537.05, "HSE06": 537.05, "PBEsol": 537.1}, {"member": "hydroxylated hexagonal La₂O₃(0001), with 10.0 OH per nm²", "note": "1s of O in iPrOH, bonded to H and C, and to La of the surface; its own record has a doubt; its sort is unchecked against measurements. Its energy was slow to settle, as La₂O₃'s is without a hole too.", "r²SCAN": 535.82, "HSE06": 535.81, "PBEsol": 535.87}, {"member": "hydroxylated monoclinic HfO₂(-111), with 2.3 terminal OH and 2.3 bridging OH per nm²", "note": "1s of O in iPrOH, bonded to H and C, and to Hf of the surface; its sort is unchecked against measurements", "r²SCAN": 537.62, "HSE06": 537.63, "PBEsol": 537.63}], "agreement": {"margin": 0.1, "all methods": {"on_each_member's_sign": {"agree": 7, "disagree": 0}, "on_each_pair's_order": {"agree": 21, "disagree": 0}}, "HSE06 against r²SCAN": {"on_each_member's_sign": {"agree": 7, "disagree": 0}, "on_each_pair's_order": {"agree": 21, "disagree": 0}, "mean_difference": 0.00143, "mean_absolute_difference_as_percent_of_the_mean_size": 0.0, "mean_absolute_difference_in_changes_between_members_as_percent_of_their_mean_size": 2.2}, "PBEsol against r²SCAN": {"on_each_member's_sign": {"agree": 7, "disagree": 0}, "on_each_pair's_order": {"agree": 21, "disagree": 0}, "mean_difference": 0.0329, "mean_absolute_difference_as_percent_of_the_mean_size": 0.0, "mean_absolute_difference_in_changes_between_members_as_percent_of_their_mean_size": 1.7}}}, {"quantity": "shift from free iPrOH's O bonded to H and C, in eV", "methods_and_checks": ["Plane-wave PAW DFT in VASP 6.6.1, as the difference of total energies with and without a core hole, corrected on a surface for the hole's periodic images. Each functional takes the same structure, which r²SCAN+rVV10 in our DFT code relaxed, mostly from a learned potential's proposal. Each element's binding energies are tied to one measured line, so the functionals' agreement on their size shows little, and it's their changes between members that test them. The runs have a frozen core, and on our test molecules r²SCAN's 2p shifts of Al, Si, P and S were on average 6 to 7% larger than all-electron PySCF's, by up to 0.6 eV, and some metals' were off by as large a share or more. A small shift whose initial- and final-state parts nearly cancel can be off by a larger one. A member with unlike atoms of an element gives the sort that its note names. Unless the quantity names an element, that atom can be of another element from one member to the next, as the one that binds comes first. Outside metals each face has its own zero, its vacuum level, so a change of binding energy between faces includes that of their potentials, and spectra wouldn't show it as it stands. Members can differ in their site and coverage, and their own records have the known errors."], "members": [{"member": "hydroxylated α-Al₂O₃(0001), with 15.3 bridging OH per nm²", "note": "1s of O in iPrOH (which has no bond to the surface), bonded to H and C; counted from free iPrOH's O bonded to H and C", "r²SCAN": -1.95, "HSE06": -1.97, "PBEsol": -1.97}, {"member": "α-cristobalite SiO₂(101) with 4.9 single silanols per nm²", "note": "1s of O in iPrOH (which has no bond to the surface), bonded to H and C; counted from free iPrOH's O bonded to H and C; its sort is unchecked against measurements", "r²SCAN": 0.13, "HSE06": 0.13, "PBEsol": 0.12}, {"member": "hydroxylated anatase TiO₂(001), with 4.7 terminal OH per nm²", "note": "1s of O in iPrOH, bonded to H and C, and to Ti of the surface; counted from free iPrOH's O bonded to H and C", "r²SCAN": 0.32, "HSE06": 0.38, "PBEsol": 0.23}, {"member": "hydroxylated wurtzite ZnO(0001), with 5.6 bridging OH per nm²", "note": "1s of O in iPrOH, bonded to H and C, and to Zn of the surface; counted from free iPrOH's O bonded to H and C; its own record has a doubt", "r²SCAN": -3.19, "HSE06": -3.21, "PBEsol": -3.21}, {"member": "hydroxylated monoclinic ZrO₂(-111), with 4.5 bridging OH per nm²", "note": "1s of O in iPrOH, bonded to H and C, and to Zr of the surface; counted from free iPrOH's O bonded to H and C; its sort is unchecked against measurements", "r²SCAN": -1.44, "HSE06": -1.45, "PBEsol": -1.47}, {"member": "hydroxylated hexagonal La₂O₃(0001), with 10.0 OH per nm²", "note": "1s of O in iPrOH, bonded to H and C, and to La of the surface; counted from free iPrOH's O bonded to H and C; its own record has a doubt; its sort is unchecked against measurements. Its energy was slow to settle, as La₂O₃'s is without a hole too.", "r²SCAN": -2.67, "HSE06": -2.68, "PBEsol": -2.69}, {"member": "hydroxylated monoclinic HfO₂(-111), with 2.3 terminal OH and 2.3 bridging OH per nm²", "note": "1s of O in iPrOH, bonded to H and C, and to Hf of the surface; counted from free iPrOH's O bonded to H and C; its sort is unchecked against measurements", "r²SCAN": -0.87, "HSE06": -0.86, "PBEsol": -0.93}], "agreement": {"margin": 0.1, "all methods": {"on_each_member's_sign": {"agree": 7, "disagree": 0}, "on_each_pair's_order": {"agree": 21, "disagree": 0}}, "HSE06 against r²SCAN": {"on_each_member's_sign": {"agree": 7, "disagree": 0}, "on_each_pair's_order": {"agree": 21, "disagree": 0}, "mean_difference": 0.00143, "mean_absolute_difference_as_percent_of_the_mean_size": 1.2, "mean_absolute_difference_in_changes_between_members_as_percent_of_their_mean_size": 1.8}, "PBEsol against r²SCAN": {"on_each_member's_sign": {"agree": 7, "disagree": 0}, "on_each_pair's_order": {"agree": 21, "disagree": 0}, "mean_difference": -0.0357, "mean_absolute_difference_as_percent_of_the_mean_size": 2.4, "mean_absolute_difference_in_changes_between_members_as_percent_of_their_mean_size": 1.9}}}, {"quantity": "C 1s binding energy from the clean face's vacuum level, in eV", "methods_and_checks": ["Plane-wave PAW DFT in VASP 6.6.1, as the difference of total energies with and without a core hole, corrected on a surface for the hole's periodic images. Each functional takes the same structure, which r²SCAN+rVV10 in our DFT code relaxed, mostly from a learned potential's proposal. Each element's binding energies are tied to one measured line, so the functionals' agreement on their size shows little, and it's their changes between members that test them. The runs have a frozen core, and on our test molecules r²SCAN's 2p shifts of Al, Si, P and S were on average 6 to 7% larger than all-electron PySCF's, by up to 0.6 eV, and some metals' were off by as large a share or more. A small shift whose initial- and final-state parts nearly cancel can be off by a larger one. A member with unlike atoms of an element gives the sort that its note names. Unless the quantity names an element, that atom can be of another element from one member to the next, as the one that binds comes first. Outside metals each face has its own zero, its vacuum level, so a change of binding energy between faces includes that of their potentials, and spectra wouldn't show it as it stands. Members can differ in their site and coverage, and their own records have the known errors."], "members": [{"member": "hydroxylated α-Al₂O₃(0001), with 15.3 bridging OH per nm²", "note": "1s of C in iPrOH (which has no bond to the surface), bonded to H, O and 2 C", "r²SCAN": 291.17, "HSE06": 291.22, "PBEsol": 291.2}, {"member": "α-cristobalite SiO₂(101) with 4.9 single silanols per nm²", "note": "1s of C in iPrOH (which has no bond to the surface), bonded to H, O and 2 C; its sort is unchecked against measurements", "r²SCAN": 292.51, "HSE06": 292.57, "PBEsol": 292.53}, {"member": "hydroxylated anatase TiO₂(001), with 4.7 terminal OH per nm²", "note": "1s of C in iPrOH, bonded to H, O and 2 C", "r²SCAN": 292.11, "HSE06": 292.23, "PBEsol": 292.07}, {"member": "hydroxylated wurtzite ZnO(0001), with 5.6 bridging OH per nm²", "note": "1s of C in iPrOH, bonded to H, O and 2 C; its own record has a doubt", "r²SCAN": 290.09, "HSE06": 290.17, "PBEsol": 290.05}, {"member": "hydroxylated monoclinic ZrO₂(-111), with 4.5 bridging OH per nm²", "note": "1s of C in iPrOH, bonded to H, O and 2 C; its sort is unchecked against measurements", "r²SCAN": 291.37, "HSE06": 291.44, "PBEsol": 291.35}, {"member": "hydroxylated hexagonal La₂O₃(0001), with 10.0 OH per nm²", "note": "1s of C in iPrOH, bonded to H, O and 2 C; its own record has a doubt; its sort is unchecked against measurements. Its energy was slow to settle, as La₂O₃'s is without a hole too.", "r²SCAN": 290.82, "HSE06": 290.9, "PBEsol": 290.8}, {"member": "hydroxylated monoclinic HfO₂(-111), with 2.3 terminal OH and 2.3 bridging OH per nm²", "note": "1s of C in iPrOH, bonded to H, O and 2 C; its sort is unchecked against measurements", "r²SCAN": 291.67, "HSE06": 291.75, "PBEsol": 291.65}], "agreement": {"margin": 0.1, "all methods": {"on_each_member's_sign": {"agree": 7, "disagree": 0}, "on_each_pair's_order": {"agree": 21, "disagree": 0}}, "HSE06 against r²SCAN": {"on_each_member's_sign": {"agree": 7, "disagree": 0}, "on_each_pair's_order": {"agree": 21, "disagree": 0}, "mean_difference": 0.0771, "mean_absolute_difference_as_percent_of_the_mean_size": 0.0, "mean_absolute_difference_in_changes_between_members_as_percent_of_their_mean_size": 2.5}, "PBEsol against r²SCAN": {"on_each_member's_sign": {"agree": 7, "disagree": 0}, "on_each_pair's_order": {"agree": 21, "disagree": 0}, "mean_difference": -0.0129, "mean_absolute_difference_as_percent_of_the_mean_size": 0.0, "mean_absolute_difference_in_changes_between_members_as_percent_of_their_mean_size": 3.2}}}, {"quantity": "shift from free iPrOH's C bonded to H, O and 2 C, in eV", "methods_and_checks": ["Plane-wave PAW DFT in VASP 6.6.1, as the difference of total energies with and without a core hole, corrected on a surface for the hole's periodic images. Each functional takes the same structure, which r²SCAN+rVV10 in our DFT code relaxed, mostly from a learned potential's proposal. Each element's binding energies are tied to one measured line, so the functionals' agreement on their size shows little, and it's their changes between members that test them. The runs have a frozen core, and on our test molecules r²SCAN's 2p shifts of Al, Si, P and S were on average 6 to 7% larger than all-electron PySCF's, by up to 0.6 eV, and some metals' were off by as large a share or more. A small shift whose initial- and final-state parts nearly cancel can be off by a larger one. A member with unlike atoms of an element gives the sort that its note names. Unless the quantity names an element, that atom can be of another element from one member to the next, as the one that binds comes first. Outside metals each face has its own zero, its vacuum level, so a change of binding energy between faces includes that of their potentials, and spectra wouldn't show it as it stands. Members can differ in their site and coverage, and their own records have the known errors."], "members": [{"member": "hydroxylated α-Al₂O₃(0001), with 15.3 bridging OH per nm²", "note": "1s of C in iPrOH (which has no bond to the surface), bonded to H, O and 2 C; counted from free iPrOH's C bonded to H, O and 2 C", "r²SCAN": -1.08, "HSE06": -1.08, "PBEsol": -1.11}, {"member": "α-cristobalite SiO₂(101) with 4.9 single silanols per nm²", "note": "1s of C in iPrOH (which has no bond to the surface), bonded to H, O and 2 C; counted from free iPrOH's C bonded to H, O and 2 C; its sort is unchecked against measurements", "r²SCAN": 0.26, "HSE06": 0.27, "PBEsol": 0.23}, {"member": "hydroxylated anatase TiO₂(001), with 4.7 terminal OH per nm²", "note": "1s of C in iPrOH, bonded to H, O and 2 C; counted from free iPrOH's C bonded to H, O and 2 C", "r²SCAN": -0.14, "HSE06": -0.08, "PBEsol": -0.24}, {"member": "hydroxylated wurtzite ZnO(0001), with 5.6 bridging OH per nm²", "note": "1s of C in iPrOH, bonded to H, O and 2 C; counted from free iPrOH's C bonded to H, O and 2 C; its own record has a doubt", "r²SCAN": -2.17, "HSE06": -2.13, "PBEsol": -2.25}, {"member": "hydroxylated monoclinic ZrO₂(-111), with 4.5 bridging OH per nm²", "note": "1s of C in iPrOH, bonded to H, O and 2 C; counted from free iPrOH's C bonded to H, O and 2 C; its sort is unchecked against measurements", "r²SCAN": -0.89, "HSE06": -0.87, "PBEsol": -0.95}, {"member": "hydroxylated hexagonal La₂O₃(0001), with 10.0 OH per nm²", "note": "1s of C in iPrOH, bonded to H, O and 2 C; counted from free iPrOH's C bonded to H, O and 2 C; its own record has a doubt; its sort is unchecked against measurements. Its energy was slow to settle, as La₂O₃'s is without a hole too.", "r²SCAN": -1.44, "HSE06": -1.41, "PBEsol": -1.51}, {"member": "hydroxylated monoclinic HfO₂(-111), with 2.3 terminal OH and 2.3 bridging OH per nm²", "note": "1s of C in iPrOH, bonded to H, O and 2 C; counted from free iPrOH's C bonded to H, O and 2 C; its sort is unchecked against measurements", "r²SCAN": -0.58, "HSE06": -0.55, "PBEsol": -0.66}], "agreement": {"margin": 0.1, "all methods": {"on_each_member's_sign": {"agree": 6, "disagree": 0, "too_close_to_tell": 1}, "on_each_pair's_order": {"agree": 21, "disagree": 0}}, "HSE06 against r²SCAN": {"on_each_member's_sign": {"agree": 6, "disagree": 0, "too_close_to_tell": 1}, "on_each_pair's_order": {"agree": 21, "disagree": 0}, "mean_difference": 0.0271, "mean_absolute_difference_as_percent_of_the_mean_size": 2.9, "mean_absolute_difference_in_changes_between_members_as_percent_of_their_mean_size": 2.4}, "PBEsol against r²SCAN": {"on_each_member's_sign": {"agree": 7, "disagree": 0}, "on_each_pair's_order": {"agree": 21, "disagree": 0}, "mean_difference": -0.0643, "mean_absolute_difference_as_percent_of_the_mean_size": 6.9, "mean_absolute_difference_in_changes_between_members_as_percent_of_their_mean_size": 3.2}}}, {"quantity": "shift from free iPrOH's C bonded to 3 H and C, in eV", "methods_and_checks": ["Plane-wave PAW DFT in VASP 6.6.1, as the difference of total energies with and without a core hole, corrected on a surface for the hole's periodic images. Each functional takes the same structure, which r²SCAN+rVV10 in our DFT code relaxed, mostly from a learned potential's proposal. Each element's binding energies are tied to one measured line, so the functionals' agreement on their size shows little, and it's their changes between members that test them. The runs have a frozen core, and on our test molecules r²SCAN's 2p shifts of Al, Si, P and S were on average 6 to 7% larger than all-electron PySCF's, by up to 0.6 eV, and some metals' were off by as large a share or more. A small shift whose initial- and final-state parts nearly cancel can be off by a larger one. A member with unlike atoms of an element gives the sort that its note names. Unless the quantity names an element, that atom can be of another element from one member to the next, as the one that binds comes first. Outside metals each face has its own zero, its vacuum level, so a change of binding energy between faces includes that of their potentials, and spectra wouldn't show it as it stands. Members can differ in their site and coverage, and their own records have the known errors."], "members": [{"member": "hydroxylated α-Al₂O₃(0001), with 15.3 bridging OH per nm²", "note": "1s of C in iPrOH (which has no bond to the surface), bonded to 3 H and C; counted from free iPrOH's C bonded to 3 H and C (the mean of 2 such atoms, at 290.64 eV in r²SCAN, which lie from 290.56 to 290.73)", "r²SCAN": -1.04, "HSE06": -1.03, "PBEsol": -1.09}, {"member": "α-cristobalite SiO₂(101) with 4.9 single silanols per nm²", "note": "1s of C in iPrOH (which has no bond to the surface), bonded to 3 H and C; counted from free iPrOH's C bonded to 3 H and C (the mean of 2 such atoms, at 290.64 eV in r²SCAN, which lie from 290.56 to 290.73); its sort is unchecked against measurements", "r²SCAN": 0.07, "HSE06": 0.07, "PBEsol": 0.02}, {"member": "hydroxylated anatase TiO₂(001), with 4.7 terminal OH per nm²", "note": "1s of C in iPrOH, bonded to 3 H and C; the mean of 1 at -0.26 and 1 at -0.06 in r²SCAN; counted from free iPrOH's C bonded to 3 H and C and free iPrOH's C bonded to 3 H and C (the one at 290.73 eV in r²SCAN, 1.52 Å from its heavy neighbour)", "r²SCAN": -0.16, "HSE06": -0.12, "PBEsol": -0.24}, {"member": "hydroxylated wurtzite ZnO(0001), with 5.6 bridging OH per nm²", "note": "1s of C in iPrOH, bonded to 3 H and C; counted from free iPrOH's C bonded to 3 H and C (the mean of 2 such atoms, at 290.64 eV in r²SCAN, which lie from 290.56 to 290.73); its own record has a doubt", "r²SCAN": -1.82, "HSE06": -1.79, "PBEsol": -1.89}, {"member": "hydroxylated monoclinic ZrO₂(-111), with 4.5 bridging OH per nm²", "note": "1s of C in iPrOH, bonded to 3 H and C; counted from free iPrOH's C bonded to 3 H and C (the mean of 2 such atoms, at 290.64 eV in r²SCAN, which lie from 290.56 to 290.73); its sort is unchecked against measurements", "r²SCAN": -0.8, "HSE06": -0.79, "PBEsol": -0.86}, {"member": "hydroxylated hexagonal La₂O₃(0001), with 10.0 OH per nm²", "note": "1s of C in iPrOH, bonded to 3 H and C; counted from free iPrOH's C bonded to 3 H and C (the mean of 2 such atoms, at 290.64 eV in r²SCAN, which lie from 290.56 to 290.73); its own record has a doubt; its sort is unchecked against measurements. Its energy was slow to settle, as La₂O₃'s is without a hole too.", "r²SCAN": -1.49, "HSE06": -1.45, "PBEsol": -1.59}, {"member": "hydroxylated monoclinic HfO₂(-111), with 2.3 terminal OH and 2.3 bridging OH per nm²", "note": "1s of C in iPrOH, bonded to 3 H and C; counted from free iPrOH's C bonded to 3 H and C (the mean of 2 such atoms, at 290.64 eV in r²SCAN, which lie from 290.56 to 290.73); its sort is unchecked against measurements", "r²SCAN": -0.45, "HSE06": -0.43, "PBEsol": -0.51}], "agreement": {"margin": 0.1, "all methods": {"on_each_member's_sign": {"agree": 6, "disagree": 0, "too_close_to_tell": 1}, "on_each_pair's_order": {"agree": 21, "disagree": 0}}, "HSE06 against r²SCAN": {"on_each_member's_sign": {"agree": 6, "disagree": 0, "too_close_to_tell": 1}, "on_each_pair's_order": {"agree": 21, "disagree": 0}, "mean_difference": 0.0214, "mean_absolute_difference_as_percent_of_the_mean_size": 2.6, "mean_absolute_difference_in_changes_between_members_as_percent_of_their_mean_size": 2.2}, "PBEsol against r²SCAN": {"on_each_member's_sign": {"agree": 6, "disagree": 0, "too_close_to_tell": 1}, "on_each_pair's_order": {"agree": 21, "disagree": 0}, "mean_difference": -0.0671, "mean_absolute_difference_as_percent_of_the_mean_size": 8.1, "mean_absolute_difference_in_changes_between_members_as_percent_of_their_mean_size": 2.5}}}, {"quantity": "shift from the substrate's own line, of a surface atom that the species has changed, in eV", "methods_and_checks": ["Plane-wave PAW DFT in VASP 6.6.1, as the difference of total energies with and without a core hole, corrected on a surface for the hole's periodic images. Each functional takes the same structure, which r²SCAN+rVV10 in our DFT code relaxed, mostly from a learned potential's proposal. Each element's binding energies are tied to one measured line, so the functionals' agreement on their size shows little, and it's their changes between members that test them. The runs have a frozen core, and on our test molecules r²SCAN's 2p shifts of Al, Si, P and S were on average 6 to 7% larger than all-electron PySCF's, by up to 0.6 eV, and some metals' were off by as large a share or more. A small shift whose initial- and final-state parts nearly cancel can be off by a larger one. A member with unlike atoms of an element gives the sort that its note names. Unless the quantity names an element, that atom can be of another element from one member to the next, as the one that binds comes first. Outside metals each face has its own zero, its vacuum level, so a change of binding energy between faces includes that of their potentials, and spectra wouldn't show it as it stands. Members can differ in their site and coverage, and their own records have the known errors."], "members": [{"member": "hydroxylated anatase TiO₂(001), with 4.7 terminal OH per nm²", "note": "2p3/2 of surface Ti bonded to 5 O, and to O of the species", "r²SCAN": 0.01, "HSE06": -0.03, "PBEsol": 0.02}, {"member": "hydroxylated wurtzite ZnO(0001), with 5.6 bridging OH per nm²", "note": "2p3/2 of surface Zn bonded to 3 O, and to O of the species; its own record has a doubt. Its polar slab has a field that, by a PBEsol test of one ending, lowers the top's lines against the substrate's own by roughly 0.2 eV, which can be most of a shift.", "r²SCAN": 0.13, "HSE06": 0.2, "PBEsol": 0.1}, {"member": "hydroxylated monoclinic ZrO₂(-111), with 4.5 bridging OH per nm²", "note": "3d5/2 of surface Zr bonded to 6 O, and to O of the species; its sort is unchecked against measurements", "r²SCAN": 0.05, "HSE06": 0.07, "PBEsol": 0.05}, {"member": "hydroxylated monoclinic HfO₂(-111), with 2.3 terminal OH and 2.3 bridging OH per nm²", "note": "4f7/2 of surface Hf bonded to 6 O, and to O of the species; its sort is unchecked against measurements", "r²SCAN": 0.16, "HSE06": 0.18, "PBEsol": 0.15}], "agreement": {"margin": 0.1, "all methods": {"on_each_member's_sign": {"agree": 1, "disagree": 0, "too_close_to_tell": 3}, "on_each_pair's_order": {"agree": 1, "disagree": 0, "too_close_to_tell": 5}}, "HSE06 against r²SCAN": {"on_each_member's_sign": {"agree": 2, "disagree": 0, "too_close_to_tell": 2}, "on_each_pair's_order": {"agree": 3, "disagree": 0, "too_close_to_tell": 3}, "mean_difference": 0.0175, "mean_absolute_difference_as_percent_of_the_mean_size": null, "mean_absolute_difference_in_changes_between_members_as_percent_of_their_mean_size": null}, "PBEsol against r²SCAN": {"on_each_member's_sign": {"agree": 1, "disagree": 0, "too_close_to_tell": 3}, "on_each_pair's_order": {"agree": 1, "disagree": 0, "too_close_to_tell": 5}, "mean_difference": -0.0075, "mean_absolute_difference_as_percent_of_the_mean_size": null, "mean_absolute_difference_in_changes_between_members_as_percent_of_their_mean_size": null}}}]}